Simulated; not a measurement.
{"formula": "LiGaS2", "space_group": "Pna2_1", "property": "relaxed structure and ground state", "method": {"name": "PBEsol", "program": "VASP 6.6.1", "in_general": "The crystal is relaxed with density functional theory in VASP, a plane-wave PAW code, using PBEsol, a GGA functional, with spin. DFT starts from a learned potential's guess (PET-MAD or PET-OMat) where that lies near the starting structure, and from the starting structure too where the guess goes far. A few collinear magnetic orders are tried wherever a moment survives, and the relaxation keeps the starting symmetry unless such an order lowers it. All this is at 0 K, for perfectly ordered crystals, without zero-point energy, spin–orbit coupling, a Hubbard U or long-range dispersion forces. VASP gives the energies, forces and stresses, and our own optimiser moves the atoms and the cell, with the stress corrected for the finite cutoff."}, "values": {"volume_Å3_per_atom": 19.81, "density_g_per_cm3": 2.95, "formation_energy_eV_per_atom": -1.034, "band_gap_eV": 3.03, "least_direct_gap_eV": 3.03, "magnetic_order": "none"}, "structure": {"cell": {"a": 6.507, "b": 7.837, "c": 6.216}, "sites": [["Li", "4a", 0.0859, 0.122, 0], ["Ga", "4a", 0.0735, 0.626, 0.0038], ["S", "4a", 0.0669, 0.618, 0.3717], ["S", "4a", 0.0934, 0.135, 0.388]], "relaxed_in": "PBEsol", "starting_structure": "a measured one from the Crystallography Open Database", "before_relaxation": {"space_group": "Pna2_1", "cell": {"a": 6.513, "b": 7.863, "c": 6.218}, "sites": [["Li", "4a", 0.083, 0.123, 0], ["Ga", "4a", 0.0735, 0.626, 0.0068], ["S", "4a", 0.0662, 0.6164, 0.3734], ["S", "4a", 0.0944, 0.1367, 0.392]]}}, "measured": ["Measured at an unlisted temperature: a = 6.513 Å, b = 7.863 Å and c = 6.218 Å (Isaenko et al., Crystal Research and Technology 38, 379, 2003; COD 1531588). The relaxed volume is 0.5% smaller. In the measured cell, the relaxed fractional coordinates put every atom within 0.03 Å of its measured place."], "notes_on_the_results": {"notes": ["Relaxed LiGaS₂: space group Pna2_1, 16 atoms in the primitive cell, 19.81 Å³ per atom, 2.95 g/cm³", "Neighbours: Li has 4 S (2 at 2.40, 1 at 2.41 and 1 at 2.43 Å) [LiS₄ tetrahedron, angles 107 to 114°]. Ga has 4 S (1 at 2.27, 1 at 2.28 and 2 at 2.29 Å) [GaS₄ tetrahedron]. S1 has 2 Ga at 2.27 and 2.29 Å and 2 Li at 2.40 Å. S2 has 2 Ga at 2.28 and 2.29 Å and 2 Li at 2.41 and 2.43 Å. The shortest Li–Ga distance is 3.72 Å, Ga–Ga 3.79 Å and Li–Li 3.82 Å.", "Formation energy: −1.034 eV per atom, from bcc Li (space group Im-3m), α-Ga (space group Cmce) and orthorhombic S₈ (space group Fddd).", "Magnetism: no moments survive from a start with parallel spins.", "Band gap (PBEsol): 3.03 eV, direct, at Γ."]}, "run_times": {"this_calculation": ["VASP, PBEsol single point, 2 runs (16 atoms): 25 s (3×3×3 k-mesh, spin-polarised, light settings) and 33 s (72 k-points) on 32 vCPUs.", "The learned potential PET-OMat, finite-difference Hessian to precondition DFT's relaxation (16 atoms): 9 s on 4 vCPUs (AMD EPYC).", "VASP, PBEsol relaxation (16 atoms, 3×3×3 k-mesh, 3 steps): 39 s on 32 vCPUs (Intel Xeon).", "VASP, PBEsol single point with band energies (16 atoms, 36 k-points, bands at 59 k-points): 42 s on 32 vCPUs (AMD EPYC).", "Together these used 75 vCPU-minutes."]}}